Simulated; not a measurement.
{"formula": "GeSb2Te4", "space_group": "R3m", "property": "point defect", "of": {"defect": "Ge vacancy"}, "method": {"name": "HSE06 supercell at one k-point, with the atoms held where r²SCAN+rVV10 left them after a search in PBEsol, and corrected for its size", "program": "VASP 6.6.1, with our DFT code for the band gap and the permittivities, and pydefect 0.10.1 for the correction", "known_error": "This sort of defect wasn't checked systematically, but donors' levels deeper than 0.1 eV were 0.3 eV from measured ones on average, and anion vacancies' 0.5 eV."}, "notes": ["At a charge of 0 or above, the vacancy's holes can bond the anions around it in many ways. So further starting structures brought those anions together, or moved one towards the empty site. The most promising new structures, if any, were also relaxed in r²SCAN+rVV10, and count where it finds them clearly lower. A still lower one isn't ruled out.", "A shallow level's depth isn't the hybrid's own, since the model takes its mass and permittivity from the study in r²SCAN.", "The remaining notes are on the crystal's structure and ground state.", "Without spin–orbit coupling, a narrow gap in r²SCAN+rVV10 of a compound of Sb, Te, Hg or Tl can be too wide as well as too narrow.", "With spin–orbit coupling a gap in r²SCAN+rVV10 is usually too narrow, so it needn't be nearer the real one than the gap without."], "caution": "Some of these results are doubtful; see the notes after them.", "values": {"host_band_gap_eV": 0.4, "stable_charges": [0, -1, -2], "further_charges_may_be_stable": true, "transition_levels": [{"charges": "0/-1", "above_valence_band_eV": 0.0, "below_conduction_band_eV": 0.4, "kind": "shallow acceptor"}, {"charges": "-1/-2", "above_valence_band_eV": 0.0, "below_conduction_band_eV": 0.4, "kind": "shallow acceptor"}]}, "structure": {"cell": {"a": 4.243, "c": 41.948}, "sites": [["Ge", "3a", 0, 0, 0], ["Sb", "3a", 0, 0, 0.1452], ["Sb", "3a", 0, 0, 0.5739], ["Te", "3a", 0, 0, 0.2821], ["Te", "3a", 0, 0, 0.4379], ["Te", "3a", 0, 0, 0.7], ["Te", "3a", 0, 0, 0.8603]], "relaxed_in": "r²SCAN+rVV10", "starting_structure": "a calculated one from the Materials Project"}, "ground_state": {"method": "r²SCAN+rVV10", "program": "our DFT code", "energy_above_hull_meV_per_atom": 15, "magnetic_order": "none"}, "notes_on_the_results": {"notes": ["Charges from +2 to −2 were calculated, in a supercell of 49 atoms whose images lie 11.2 Å apart. There, at one mean-value k-point, away from Γ, VASP relaxed 23 defect structures with PBEsol, and then, with r²SCAN+rVV10, the best at each charge that the defect held. A relaxation stops, often at its first step in the second functional, once it is predicted to gain under 4 meV more in the first or 8 meV in the second, and that gain is counted. One that runs out of steps may have up to 50 meV left. The size correction (after Kumagai and Oba) uses a static permittivity of 34 to 156 by axis, from our DFT code's perturbation theory with r²SCAN. That functional gives this crystal a direct gap of only 0.25 eV, so the permittivity is a rough one, from a coarse k-mesh that avoids the points of high symmetry.", "VASP then ran HSE06 on two of the defect's structures and on the perfect cell, with the atoms held. Those are the states that were stable in r²SCAN or might become so, and the hybrid hasn't tested any other charge. The valence-band top is the perfect cell's highest level, moved by r²SCAN's step from its k-point to the true top, and the gap of 0.4 eV is HSE06's by our DFT code. Spin–orbit coupling is left out, and may narrow that gap by up to a few tenths of an eV.", "As the Fermi level rises through the gap, the defect's charge goes from 0 to −1, then −2. (0/−1) is shallow: no deeper state of its hole was found, and a hydrogen-like model with a calculated band mass of 0.24 free-electron masses binds it by under 0.01 eV. (−1/−2) is shallow: no deeper state of its hole was found, and a hydrogen-like model with a calculated band mass of 0.24 free-electron masses binds it by under 0.01 eV. No positive state was found to be stable in the gap.", "Counting from the valence-band top, the study from r²SCAN+rVV10's energies, in the same gap, has (0/−1) shallow, under 0.01 eV from the valence-band top by a hydrogen-like model; (−1/−2) shallow, under 0.01 eV from the valence-band top by a hydrogen-like model.", "At a charge of −2, its 6 nearest Te (at first 2.82 to 3.26 Å away) move about 0.05 Å inwards.", "In HSE06 some of the charge is in a band at a charge of −1, so that state is left out.", "These further numbers aren't settled. A state at a charge of −1 isn't counted, since some of the charge is in a band. If it is counted, then by HSE06's own states, at −1 and −2, (−1/−2) lies 0.08 eV inside the valence band. The energy of so spread a hole depends on the cell. At its one k-point, the perfect crystal's highest filled level lies 0.30 eV below the valence-band top, and the hole gains up to 0.09 eV by exchange with itself.", "The study in r²SCAN has these doubts, which the hybrid hasn't tested. With the Fermi level at the valence-band top, Sb on Ge's site and a distant vacancy of Sb together cost 0.9 eV less, so there this vacancy may turn into such a pair.", "The remaining notes are on the crystal's structure and ground state.", "Another structure of this formula, one from Alexandria in space group R-3m, lies 7 meV per atom below the crystal."]}, "run_times": {"this_property": ["Our DFT code, r²SCAN single point, 2 runs (7 atoms): 5 s (49 k-points) and 8 s (196 k-points) on 4 vCPUs (AMD EPYC 9R45).", "Our DFT code, r²SCAN single point with band energies, 4 runs (7 atoms): from 6 s (121 k-points, bands at 3 k-points) to 14 s (121 k-points, bands at 88 k-points) on 4 vCPUs, summing to 39 s.", "Our DFT code, HSE06 single point with band energies, 2 runs (7 atoms, 100 k-points, bands at 3 k-points): 74 to 80 s each on 16 vCPUs (AMD EPYC).", "Our DFT code, r²SCAN DFPT permittivity and Born charges with their ground state (7 atoms, 49 k-points): 4.8 min on 4 vCPUs (Intel Xeon 6975P-C).", "Our DFT code, r²SCAN DFPT Γ-point phonons with their ground state (7 atoms, 49 k-points): 14 min on 4 vCPUs (AMD EPYC 9R45).", "pydefect, finite-size charge corrections, 20 runs: 2 to 4 s each on 4 vCPUs, summing to 49 s.", "Its runs, timed or not, include those on the perfect crystal, and the semilocal search for the defect's structures."]}}